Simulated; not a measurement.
{"material": "amorphous Ho₀.₆Al₀.₄O₁.₅ on GaN", "family": "amorphous insulators on GaN and silicon carbide", "design": {"channel": "GaN", "host": "Ho", "guest": "Al", "share": 0.4, "nitrogen": 0}, "what": "one periodic stack of amorphous Ho₀.₆Al₀.₄O₁.₅ and GaN(0001), with two interfaces", "formula": "Al18Ga120Ho26H18N120O75", "method": "Quenched from the melt with the learned potential PET-MAD, and partly relaxed in r²SCAN (our DFT code) with the channel's inner planes held. The barriers use this stack's line-up, HSE06 edges for the channel, and dielectric-dependent PBE0 edges for the vibrating glass. The channel is two mirrored halves, whose backs are capped with hydrogen and face each other across a gap.", "check_against_measurements": {"summary": "Barriers for holes were compared with 18 photoemission values from three groups, mostly of simple oxides on GaN. A change of insulator within one group's values was 0.63 eV off, against 1.03 eV for predicting no change, but among the metal oxides alone it was hardly better than predicting no change. Barriers for electrons failed the same check (1.6 eV off, no better than no change), and oxynitrides, the interface's own dipole and the other properties are unchecked.", "properties": {"barrier for holes": {"bar": "missed, with an error in a change of 0.63 eV, where 0.5 was allowed and predicting no change gives 1.03", "least_change_taken_as_resolved": "0.65 eV"}}, "failed": {"barrier for electrons": "an error in a change of 1.63 eV, against a bar of 0.50 and 1.60 for predicting no change"}}, "known_limit": "Against 12 measured cases on GaN and SiC, ten of this method's conduction edges were within about 0.8 eV, as often high as low. MgO's was about 3 eV too low, and that of an oxide of Al and Ti 1.5 eV too high. So a change in the barrier for electrons between insulators was no better than predicting none. Where our DFT code holds a lanthanide's 4f shell in the core, it uses pslibrary's PAW files with an added f projector. That projector was set by agreement with VASP, so a repeat in VASP isn't wholly independent.", "caveats": ["The learned potential treated Ho as Y. DFT has Ho with its 4f shell in the core, so the edges leave out any 4f levels.", "By our own rule, a cell is partly crystallised if its cations' strongest Bragg peak is over half a perfect crystal's. Glassy ones have 0.15 to 0.4 of it, and some lie between.", "The hybrid's gaps of these glasses can miss those of real films by about 2 eV either way. Silica's is 9.9 eV against a measured 8.9 (Afanas'ev and Stesmans, 2000), and MgO's barriers on GaN are 2.3 eV for holes and 0.1 for electrons, against a measured 1.2 and 2.8 (Supardan and colleagues, 2019)."], "quench_ps": 13.8, "partly_crystallised": false, "strongest_bragg_peak_of_the_cations": 0.33, "barriers_ev": {"electrons": 1.713, "holes": 1.274}, "r2scan_gap_at_one_k_point_ev": 2.424, "largest_force_left_ev_angstrom": 0.079, "structure_from_learned_potential": {"lattice_angstrom": [[9.567, 5.524, 0.0], [-9.567, 5.524, 0.0], [0.0, 0.0, 45.409]], "sites_fractional": [["Ga", 0.9992, 0.501, 0.6207], ["Ga", 0.1705, 0.8359, 0.6179], ["Ga", 0.9957, 0.9987, 0.6177], ["Ga", 0.1597, 0.3259, 0.6184], ["Ga", 0.3352, 0.6673, 0.6196], ["Ga", 0.3359, 0.1657, 0.6151], ["Ga", 0.4985, 0.4982, 0.617], ["Ga", 0.6613, 0.834, 0.6161], ["Ga", 0.4961, 0.0021, 0.6156], ["Ga", 0.6656, 0.3376, 0.6192], ["Ga", 0.8367, 0.6729, 0.6211], ["Ga", 0.8262, 0.1658, 0.6167], ["N", 0.1671, 0.6656, 0.6055], ["N", 0.3302, 0.9983, 0.6014], ["N", 0.1644, 0.1631, 0.6036], ["N", 0.3284, 0.4964, 0.6048], ["N", 0.4956, 0.8329, 0.6031], ["N", 0.5017, 0.3358, 0.6028], ["N", 0.6682, 0.6676, 0.6047], ["N", 0.8294, 0.0001, 0.603], ["N", 0.6639, 0.1712, 0.6034], ["N", 0.8355, 0.5062, 0.6057], ["N", 0.0007, 0.834, 0.6048], ["N", 0.9968, 0.3337, 0.6046], ["Ga", 0.1668, 0.6661, 0.5617], ["Ga", 0.3325, 0.9993, 0.5595], ["Ga", 0.1661, 0.1662, 0.5606], ["Ga", 0.3324, 0.4995, 0.5613], ["Ga", 0.4989, 0.8327, 0.5603], ["Ga", 0.5011, 0.334, 0.5603], ["Ga", 0.6678, 0.6666, 0.5611], ["Ga", 0.833, 0.0002, 0.5603], ["Ga", 0.6665, 0.1679, 0.5605], ["Ga", 0.8341, 0.5014, 0.5619], ["Ga", 0.9999, 0.833, 0.5613], ["Ga", 0.9999, 0.3341, 0.5612], ["N", 0.0, 0.5, 0.5466], ["N", 0.1667, 0.8333, 0.5466], ["N", 0.0, 0.0, 0.5466], ["N", 0.1667, 0.3333, 0.5466], ["N", 0.3333, 0.6667, 0.5466], ["N", 0.3333, 0.1667, 0.5466], ["N", 0.5, 0.5, 0.5466], ["N", 0.6667, 0.8333, 0.5466], ["N", 0.5, 0.0, 0.5466], ["N", 0.6667, 0.3333, 0.5466], ["N", 0.8333, 0.6667, 0.5466], ["N", 0.8333, 0.1667, 0.5466], ["Ga", 0.0, 0.5, 0.5035], ["Ga", 0.1667, 0.8333, 0.5035], ["Ga", 0.0, 0.0, 0.5035], ["Ga", 0.1667, 0.3333, 0.5035], ["Ga", 0.3333, 0.6667, 0.5035], ["Ga", 0.3333, 0.1667, 0.5035], ["Ga", 0.5, 0.5, 0.5035], ["Ga", 0.6667, 0.8333, 0.5035], ["Ga", 0.5, 0.0, 0.5035], ["Ga", 0.6667, 0.3333, 0.5035], ["Ga", 0.8333, 0.6667, 0.5035], ["Ga", 0.8333, 0.1667, 0.5035], ["N", 0.1667, 0.6667, 0.4894], ["N", 0.3333, 1.0, 0.4894], ["N", 0.1667, 0.1667, 0.4894], ["N", 0.3333, 0.5, 0.4894], ["N", 0.5, 0.8333, 0.4894], ["N", 0.5, 0.3333, 0.4894], ["N", 0.6667, 0.6667, 0.4894], ["N", 0.8333, 1.0, 0.4894], ["N", 0.6667, 0.1667, 0.4894], ["N", 0.8333, 0.5, 0.4894], ["N", 0.0, 0.8333, 0.4894], ["N", 1.0, 0.3333, 0.4894], ["Ga", 0.1667, 0.6667, 0.4463], ["Ga", 0.3333, 1.0, 0.4463], ["Ga", 0.1667, 0.1667, 0.4463], ["Ga", 0.3333, 0.5, 0.4463], ["Ga", 0.5, 0.8333, 0.4463], ["Ga", 0.5, 0.3333, 0.4463], ["Ga", 0.6667, 0.6667, 0.4463], ["Ga", 0.8333, 1.0, 0.4463], ["Ga", 0.6667, 0.1667, 0.4463], ["Ga", 0.8333, 0.5, 0.4463], ["Ga", 0.0, 0.8333, 0.4463], ["Ga", 1.0, 0.3333, 0.4463], ["N", 0.0, 0.5, 0.4322], ["N", 0.1667, 0.8333, 0.4322], ["N", 0.0, 0.0, 0.4322], ["N", 0.1667, 0.3333, 0.4322], ["N", 0.3333, 0.6667, 0.4322], ["N", 0.3333, 0.1667, 0.4322], ["N", 0.5, 0.5, 0.4322], ["N", 0.6667, 0.8333, 0.4322], ["N", 0.5, 0.0, 0.4322], ["N", 0.6667, 0.3333, 0.4322], ["N", 0.8333, 0.6667, 0.4322], ["N", 0.8333, 0.1667, 0.4322], ["Ga", 0.0, 0.5, 0.3891], ["Ga", 0.1667, 0.8333, 0.3891], ["Ga", 0.0, 0.0, 0.3891], ["Ga", 0.1667, 0.3333, 0.3891], ["Ga", 0.3333, 0.6667, 0.3891], ["Ga", 0.3333, 0.1667, 0.3891], ["Ga", 0.5, 0.5, 0.3891], ["Ga", 0.6667, 0.8333, 0.3891], ["Ga", 0.5, 0.0, 0.3891], ["Ga", 0.6667, 0.3333, 0.3891], ["Ga", 0.8333, 0.6667, 0.3891], ["Ga", 0.8333, 0.1667, 0.3891], ["N", 0.1667, 0.6667, 0.375], ["N", 0.3333, 1.0, 0.375], ["N", 0.1667, 0.1667, 0.375], ["N", 0.3333, 0.5, 0.375], ["N", 0.5, 0.8333, 0.375], ["N", 0.5, 0.3333, 0.375], ["N", 0.6667, 0.6667, 0.375], ["N", 0.8333, 1.0, 0.375], ["N", 0.6667, 0.1667, 0.375], ["N", 0.8333, 0.5, 0.375], ["N", 0.0, 0.8333, 0.375], ["N", 1.0, 0.3333, 0.375], ["H", 0.3333, 1.0, 0.3526], ["H", 0.1667, 0.1667, 0.3526], ["H", 0.3333, 0.5, 0.3526], ["H", 0.5, 0.8333, 0.3526], ["H", 0.6667, 0.6667, 0.3526], ["H", 0.6667, 0.1667, 0.3526], ["H", 0.8333, 0.5, 0.3526], ["H", 0.0, 0.8333, 0.3526], ["H", 1.0, 0.3333, 0.3526], ["Ga", 0.0016, 0.4997, 0.0081], ["Ga", 0.1653, 0.8331, 0.0004], ["Ga", 0.9995, 0.9979, 0.0031], ["Ga", 0.1676, 0.3284, 0.0001], ["Ga", 0.3345, 0.6665, 0.9989], ["Ga", 0.3353, 0.1659, 0.9985], ["Ga", 0.5008, 0.4984, 0.9977], ["Ga", 0.669, 0.8318, 0.0011], ["Ga", 0.496, 0.9937, 0.9971], ["Ga", 0.6696, 0.3285, 0.9952], ["Ga", 0.8319, 0.6646, 0.0025], ["Ga", 0.8305, 0.1613, 0.9976], ["N", 0.1682, 0.6676, 0.0147], ["N", 0.3333, 0.9989, 0.0131], ["N", 0.1694, 0.1652, 0.0149], ["N", 0.3334, 0.498, 0.013], ["N", 0.4992, 0.8309, 0.0139], ["N", 0.5042, 0.3325, 0.0119], ["N", 0.6636, 0.6615, 0.0148], ["N", 0.8349, 0.0014, 0.015], ["N", 0.6636, 0.1622, 0.0123], ["N", 0.8313, 0.4947, 0.0139], ["N", 0.9999, 0.8307, 0.0159], ["N", 0.9998, 0.3302, 0.0134], ["Ga", 0.1691, 0.6689, 0.0581], ["Ga", 0.3344, 0.0008, 0.0564], ["Ga", 0.1681, 0.1667, 0.0575], ["Ga", 0.3343, 0.5002, 0.0564], ["Ga", 0.5, 0.8338, 0.0567], ["Ga", 0.501, 0.3335, 0.0557], ["Ga", 0.6652, 0.6657, 0.0574], ["Ga", 0.8332, 0.0004, 0.0575], ["Ga", 0.6657, 0.166, 0.0556], ["Ga", 0.8304, 0.4984, 0.0578], ["Ga", 0.0004, 0.8332, 0.0581], ["Ga", 0.9997, 0.3303, 0.0576], ["N", 0.0, 0.5, 0.0713], ["N", 0.1667, 0.8333, 0.0713], ["N", 0.0, 0.0, 0.0713], ["N", 0.1667, 0.3333, 0.0713], ["N", 0.3333, 0.6667, 0.0713], ["N", 0.3333, 0.1667, 0.0713], ["N", 0.5, 0.5, 0.0713], ["N", 0.6667, 0.8333, 0.0713], ["N", 0.5, 0.0, 0.0713], ["N", 0.6667, 0.3333, 0.0713], ["N", 0.8333, 0.6667, 0.0713], ["N", 0.8333, 0.1667, 0.0713], ["Ga", 0.0, 0.5, 0.1144], ["Ga", 0.1667, 0.8333, 0.1144], ["Ga", 0.0, 0.0, 0.1144], ["Ga", 0.1667, 0.3333, 0.1144], ["Ga", 0.3333, 0.6667, 0.1144], ["Ga", 0.3333, 0.1667, 0.1144], ["Ga", 0.5, 0.5, 0.1144], ["Ga", 0.6667, 0.8333, 0.1144], ["Ga", 0.5, 0.0, 0.1144], ["Ga", 0.6667, 0.3333, 0.1144], ["Ga", 0.8333, 0.6667, 0.1144], ["Ga", 0.8333, 0.1667, 0.1144], ["N", 0.1667, 0.6667, 0.1285], ["N", 0.3333, 1.0, 0.1285], ["N", 0.1667, 0.1667, 0.1285], ["N", 0.3333, 0.5, 0.1285], ["N", 0.5, 0.8333, 0.1285], ["N", 0.5, 0.3333, 0.1285], ["N", 0.6667, 0.6667, 0.1285], ["N", 0.8333, 1.0, 0.1285], ["N", 0.6667, 0.1667, 0.1285], ["N", 0.8333, 0.5, 0.1285], ["N", 0.0, 0.8333, 0.1285], ["N", 1.0, 0.3333, 0.1285], ["Ga", 0.1667, 0.6667, 0.1716], ["Ga", 0.3333, 1.0, 0.1716], ["Ga", 0.1667, 0.1667, 0.1716], ["Ga", 0.3333, 0.5, 0.1716], ["Ga", 0.5, 0.8333, 0.1716], ["Ga", 0.5, 0.3333, 0.1716], ["Ga", 0.6667, 0.6667, 0.1716], ["Ga", 0.8333, 1.0, 0.1716], ["Ga", 0.6667, 0.1667, 0.1716], ["Ga", 0.8333, 0.5, 0.1716], ["Ga", 0.0, 0.8333, 0.1716], ["Ga", 1.0, 0.3333, 0.1716], ["N", 0.0, 0.5, 0.1857], ["N", 0.1667, 0.8333, 0.1857], ["N", 0.0, 0.0, 0.1857], ["N", 0.1667, 0.3333, 0.1857], ["N", 0.3333, 0.6667, 0.1857], ["N", 0.3333, 0.1667, 0.1857], ["N", 0.5, 0.5, 0.1857], ["N", 0.6667, 0.8333, 0.1857], ["N", 0.5, 0.0, 0.1857], ["N", 0.6667, 0.3333, 0.1857], ["N", 0.8333, 0.6667, 0.1857], ["N", 0.8333, 0.1667, 0.1857], ["Ga", 0.0, 0.5, 0.2288], ["Ga", 0.1667, 0.8333, 0.2288], ["Ga", 0.0, 0.0, 0.2288], ["Ga", 0.1667, 0.3333, 0.2288], ["Ga", 0.3333, 0.6667, 0.2288], ["Ga", 0.3333, 0.1667, 0.2288], ["Ga", 0.5, 0.5, 0.2288], ["Ga", 0.6667, 0.8333, 0.2288], ["Ga", 0.5, 0.0, 0.2288], ["Ga", 0.6667, 0.3333, 0.2288], ["Ga", 0.8333, 0.6667, 0.2288], ["Ga", 0.8333, 0.1667, 0.2288], ["N", 0.1667, 0.6667, 0.2429], ["N", 0.3333, 1.0, 0.2429], ["N", 0.1667, 0.1667, 0.2429], ["N", 0.3333, 0.5, 0.2429], ["N", 0.5, 0.8333, 0.2429], ["N", 0.5, 0.3333, 0.2429], ["N", 0.6667, 0.6667, 0.2429], ["N", 0.8333, 1.0, 0.2429], ["N", 0.6667, 0.1667, 0.2429], ["N", 0.8333, 0.5, 0.2429], ["N", 0.0, 0.8333, 0.2429], ["N", 1.0, 0.3333, 0.2429], ["H", 0.3333, 1.0, 0.2653], ["H", 0.1667, 0.1667, 0.2653], ["H", 0.3333, 0.5, 0.2653], ["H", 0.5, 0.8333, 0.2653], ["H", 0.6667, 0.6667, 0.2653], ["H", 0.6667, 0.1667, 0.2653], ["H", 0.8333, 0.5, 0.2653], ["H", 0.0, 0.8333, 0.2653], ["H", 1.0, 0.3333, 0.2653], ["O", 0.9515, 0.9879, 0.6578], ["Ho", 0.7419, 0.9818, 0.7484], ["O", 0.8866, 0.6402, 0.7753], ["Al", 0.4944, 0.6387, 0.6784], ["O", 0.9397, 0.8148, 0.9116], ["O", 0.0084, 0.553, 0.9082], ["Ho", 0.8181, 0.3258, 0.6882], ["Al", 0.1582, 0.1476, 0.9456], ["O", 0.0138, 0.4283, 0.7947], ["Ho", 0.3133, 0.2857, 0.6841], ["Ho", 0.6079, 0.7083, 0.7968], ["O", 0.8469, 0.6858, 0.9628], ["Al", 0.0717, 0.9476, 0.8871], ["Al", 0.1856, 0.0694, 0.7348], ["O", 0.1628, 0.3012, 0.9595], ["O", 0.0486, 0.5869, 0.8488], ["O", 0.628, 0.9369, 0.7958], ["Al", 0.9944, 0.8295, 0.9484], ["Ho", 0.1853, 0.276, 0.873], ["Ho", 0.2489, 0.1413, 0.8097], ["O", 0.368, 0.7883, 0.8284], ["O", 0.2005, 0.4669, 0.8532], ["O", 0.6921, 0.1568, 0.7198], ["Al", 0.0137, 0.268, 0.7944], ["O", 0.0426, 0.9122, 0.8023], ["Ho", 0.5233, 0.1746, 0.7454], ["O", 0.3249, 0.1748, 0.9573], ["O", 0.0033, 0.4989, 0.6619], ["O", 0.8521, 0.712, 0.6642], ["Ho", 0.2877, 0.8106, 0.9281], ["O", 0.6864, 0.3658, 0.6595], ["Ho", 0.4603, 0.7441, 0.8697], ["O", 0.025, 0.9935, 0.9626], ["Al", 0.6634, 0.1756, 0.8748], ["O", 0.1923, 0.3157, 0.793], ["O", 0.9859, 0.2812, 0.7007], ["O", 0.7967, 0.8404, 0.7692], ["O", 0.6389, 0.8199, 0.6571], ["O", 0.4074, 0.9865, 0.7108], ["O", 0.543, 0.8436, 0.7268], ["O", 0.514, 0.1946, 0.8844], ["O", 0.3667, 0.5095, 0.7044], ["O", 0.0811, 0.0609, 0.8521], ["O", 0.6851, 0.3366, 0.9547], ["Ho", 0.246, 0.5574, 0.81], ["Ho", 0.5116, 0.3212, 0.928], ["Al", 0.0548, 0.2755, 0.7345], ["O", 0.9383, 0.1752, 0.7617], ["Ho", 0.2959, 0.4898, 0.9318], ["O", 0.6874, 0.838, 0.9618], ["Ho", 0.8779, 0.5981, 0.88], ["O", 0.3647, 0.1663, 0.6546], ["Al", 0.3828, 0.0219, 0.8739], ["O", 0.348, 0.0102, 0.834], ["O", 0.2114, 0.038, 0.6979], ["O", 0.1481, 0.6848, 0.7171], ["O", 0.8257, 0.1611, 0.9578], ["O", 0.6016, 0.7788, 0.9049], ["O", 0.4605, 0.9315, 0.891], ["O", 0.1756, 0.2231, 0.7265], ["Al", 0.4775, 0.9629, 0.8132], ["Ho", 0.1761, 0.5238, 0.6905], ["O", 0.1796, 0.7082, 0.7834], ["O", 0.3103, 0.1463, 0.763], ["Ho", 0.3713, 0.4385, 0.7508], ["O", 0.1463, 0.4551, 0.7405], ["O", 0.6249, 0.074, 0.8405], ["O", 0.8975, 0.185, 0.8227], ["O", 0.7816, 0.8904, 0.8339], ["Al", 0.7475, 0.0251, 0.8249], ["O", 0.088, 0.3682, 0.9044], ["Ho", 0.0553, 0.7968, 0.6944], ["O", 0.5862, 0.5256, 0.7682], ["Ho", 0.1514, 0.7883, 0.8267], ["O", 0.352, 0.2885, 0.8417], ["O", 0.4037, 0.6304, 0.7745], ["O", 0.1956, 0.8583, 0.6584], ["Ho", 0.5391, 0.456, 0.8589], ["O", 0.1421, 0.8227, 0.9597], ["O", 0.4422, 0.9941, 0.7766], ["Al", 0.7255, 0.4962, 0.7626], ["O", 0.4949, 0.4941, 0.6581], ["O", 0.8018, 0.3487, 0.8707], ["O", 0.6994, 0.3393, 0.778], ["O", 0.0467, 0.8947, 0.7397], ["O", 0.8286, 0.9903, 0.7016], ["Ho", 0.5977, 0.9771, 0.6885], ["O", 0.3053, 0.6563, 0.9592], ["Al", 0.7896, 0.8393, 0.6775], ["Ho", 0.6464, 0.9693, 0.9323], ["O", 0.128, 0.1065, 0.9084], ["O", 0.471, 0.9625, 0.9568], ["O", 0.1317, 0.2809, 0.6589], ["O", 0.8066, 0.4914, 0.7248], ["O", 0.5038, 0.6151, 0.838], ["Ho", 0.6607, 0.5033, 0.6913], ["O", 0.6555, 0.6926, 0.6993], ["O", 0.7406, 0.5181, 0.8378], ["O", 0.3563, 0.6591, 0.6607], ["O", 0.8109, 0.1537, 0.6578], ["O", 0.4865, 0.3331, 0.717], ["Ho", 0.6864, 0.6805, 0.9319], ["O", 0.6695, 0.5134, 0.9014], ["O", 0.985, 0.8049, 0.8566], ["O", 0.4793, 0.0059, 0.6553], ["O", 0.7503, 0.1309, 0.9002], ["O", 0.2199, 0.9257, 0.8907], ["O", 0.5011, 0.5021, 0.9562], ["Al", 0.9408, 0.8194, 0.7707], ["Ho", 0.3548, 0.81, 0.7474], ["Al", 0.3413, 0.0151, 0.6754], ["O", 0.2814, 0.6433, 0.8987], ["Al", 0.1161, 0.5208, 0.881], ["O", 0.3794, 0.3953, 0.9], ["Ho", 0.8834, 0.3239, 0.9235], ["Al", 0.9472, 0.9119, 0.8346], ["Ho", 0.0179, 0.5527, 0.7559], ["Ho", 0.8302, 0.3938, 0.8233], ["Al", 0.9507, 0.1376, 0.6753]]}, "structure_after_r2scan": {"lattice_angstrom": [[9.567, 5.524, 0.0], [-9.567, 5.524, 0.0], [0.0, 0.0, 45.409]], "sites_fractional": [["Ga", 0.0021, 0.5018, 0.621], ["Ga", 0.173, 0.8376, 0.6183], ["Ga", 0.998, 1.0, 0.618], ["Ga", 0.1623, 0.327, 0.6189], ["Ga", 0.3373, 0.668, 0.62], ["Ga", 0.3385, 0.1671, 0.6156], ["Ga", 0.5009, 0.4991, 0.6174], ["Ga", 0.6635, 0.8353, 0.6166], ["Ga", 0.4984, 0.0028, 0.6162], ["Ga", 0.6684, 0.3388, 0.6197], ["Ga", 0.8396, 0.6742, 0.6215], ["Ga", 0.8285, 0.1668, 0.6173], ["N", 0.1697, 0.6673, 0.6057], ["N", 0.3329, 0.9998, 0.6017], ["N", 0.1668, 0.1642, 0.6039], ["N", 0.3309, 0.4972, 0.605], ["N", 0.4977, 0.8338, 0.6034], ["N", 0.5045, 0.3371, 0.6031], ["N", 0.6706, 0.669, 0.605], ["N", 0.8314, 0.0013, 0.6032], ["N", 0.6661, 0.172, 0.6038], ["N", 0.8383, 0.5074, 0.6058], ["N", 0.003, 0.8353, 0.605], ["N", 0.9991, 0.3341, 0.6048], ["Ga", 0.1671, 0.6664, 0.5619], ["Ga", 0.3329, 0.9995, 0.5598], ["Ga", 0.1665, 0.1664, 0.5608], ["Ga", 0.3326, 0.4996, 0.5615], ["Ga", 0.499, 0.8329, 0.5606], ["Ga", 0.5015, 0.3342, 0.5605], ["Ga", 0.6681, 0.6668, 0.5614], ["Ga", 0.8331, 0.0004, 0.5605], ["Ga", 0.6667, 0.168, 0.5608], ["Ga", 0.8345, 0.5016, 0.5621], ["Ga", 0.0001, 0.8331, 0.5615], ["Ga", 0.0001, 0.3341, 0.5614], ["N", 0.0, 0.5, 0.5466], ["N", 0.1667, 0.8333, 0.5466], ["N", 0.0, 0.0, 0.5466], ["N", 0.1667, 0.3333, 0.5466], ["N", 0.3333, 0.6667, 0.5466], ["N", 0.3333, 0.1667, 0.5466], ["N", 0.5, 0.5, 0.5466], ["N", 0.6667, 0.8333, 0.5466], ["N", 0.5, 0.0, 0.5466], ["N", 0.6667, 0.3333, 0.5466], ["N", 0.8333, 0.6667, 0.5466], ["N", 0.8333, 0.1667, 0.5466], ["Ga", 0.0, 0.5, 0.5035], ["Ga", 0.1667, 0.8333, 0.5035], ["Ga", 0.0, 0.0, 0.5035], ["Ga", 0.1667, 0.3333, 0.5035], ["Ga", 0.3333, 0.6667, 0.5035], ["Ga", 0.3333, 0.1667, 0.5035], ["Ga", 0.5, 0.5, 0.5035], ["Ga", 0.6667, 0.8333, 0.5035], ["Ga", 0.5, 0.0, 0.5035], ["Ga", 0.6667, 0.3333, 0.5035], ["Ga", 0.8333, 0.6667, 0.5035], ["Ga", 0.8333, 0.1667, 0.5035], ["N", 0.1667, 0.6667, 0.4894], ["N", 0.3333, 1.0, 0.4894], ["N", 0.1667, 0.1667, 0.4894], ["N", 0.3333, 0.5, 0.4894], ["N", 0.5, 0.8333, 0.4894], ["N", 0.5, 0.3333, 0.4894], ["N", 0.6667, 0.6667, 0.4894], ["N", 0.8333, 1.0, 0.4894], ["N", 0.6667, 0.1667, 0.4894], ["N", 0.8333, 0.5, 0.4894], ["N", 0.0, 0.8333, 0.4894], ["N", 1.0, 0.3333, 0.4894], ["Ga", 0.1667, 0.6667, 0.4463], ["Ga", 0.3333, 1.0, 0.4463], ["Ga", 0.1667, 0.1667, 0.4463], ["Ga", 0.3333, 0.5, 0.4463], ["Ga", 0.5, 0.8333, 0.4463], ["Ga", 0.5, 0.3333, 0.4463], ["Ga", 0.6667, 0.6667, 0.4463], ["Ga", 0.8333, 1.0, 0.4463], ["Ga", 0.6667, 0.1667, 0.4463], ["Ga", 0.8333, 0.5, 0.4463], ["Ga", 0.0, 0.8333, 0.4463], ["Ga", 1.0, 0.3333, 0.4463], ["N", 0.0, 0.5, 0.4322], ["N", 0.1667, 0.8333, 0.4322], ["N", 0.0, 0.0, 0.4322], ["N", 0.1667, 0.3333, 0.4322], ["N", 0.3333, 0.6667, 0.4322], ["N", 0.3333, 0.1667, 0.4322], ["N", 0.5, 0.5, 0.4322], ["N", 0.6667, 0.8333, 0.4322], ["N", 0.5, 0.0, 0.4322], ["N", 0.6667, 0.3333, 0.4322], ["N", 0.8333, 0.6667, 0.4322], ["N", 0.8333, 0.1667, 0.4322], ["Ga", 0.0, 0.5, 0.3891], ["Ga", 0.1667, 0.8333, 0.3891], ["Ga", 0.0, 0.0, 0.3891], ["Ga", 0.1667, 0.3333, 0.3891], ["Ga", 0.3333, 0.6667, 0.3891], ["Ga", 0.3333, 0.1667, 0.3891], ["Ga", 0.5, 0.5, 0.3891], ["Ga", 0.6667, 0.8333, 0.3891], ["Ga", 0.5, 0.0, 0.3891], ["Ga", 0.6667, 0.3333, 0.3891], ["Ga", 0.8333, 0.6667, 0.3891], ["Ga", 0.8333, 0.1667, 0.3891], ["N", 0.1667, 0.6667, 0.375], ["N", 0.3333, 1.0, 0.375], ["N", 0.1667, 0.1667, 0.375], ["N", 0.3333, 0.5, 0.375], ["N", 0.5, 0.8333, 0.375], ["N", 0.5, 0.3333, 0.375], ["N", 0.6667, 0.6667, 0.375], ["N", 0.8333, 1.0, 0.375], ["N", 0.6667, 0.1667, 0.375], ["N", 0.8333, 0.5, 0.375], ["N", 0.0, 0.8333, 0.375], ["N", 1.0, 0.3333, 0.375], ["H", 0.3333, 1.0, 0.3526], ["H", 0.1667, 0.1667, 0.3526], ["H", 0.3333, 0.5, 0.3526], ["H", 0.5, 0.8333, 0.3526], ["H", 0.6667, 0.6667, 0.3526], ["H", 0.6667, 0.1667, 0.3526], ["H", 0.8333, 0.5, 0.3526], ["H", 0.0, 0.8333, 0.3526], ["H", 1.0, 0.3333, 0.3526], ["Ga", 0.001, 0.5008, 0.0074], ["Ga", 0.1646, 0.8335, 0.0003], ["Ga", 0.9997, 0.9991, 0.0025], ["Ga", 0.1669, 0.3295, 0.9996], ["Ga", 0.3338, 0.6668, 0.999], ["Ga", 0.3352, 0.1675, 0.9981], ["Ga", 0.5003, 0.4993, 0.9973], ["Ga", 0.6682, 0.8331, 0.0002], ["Ga", 0.4961, 0.9942, 0.9967], ["Ga", 0.6674, 0.329, 0.9953], ["Ga", 0.8315, 0.666, 0.0021], ["Ga", 0.8289, 0.1618, 0.9967], ["N", 0.1676, 0.6685, 0.0147], ["N", 0.3331, 1.0, 0.0127], ["N", 0.1692, 0.1664, 0.0146], ["N", 0.3329, 0.4981, 0.0129], ["N", 0.499, 0.8317, 0.0138], ["N", 0.503, 0.3336, 0.012], ["N", 0.6632, 0.6631, 0.0144], ["N", 0.8346, 0.0022, 0.0144], ["N", 0.6631, 0.1628, 0.0122], ["N", 0.8308, 0.4961, 0.0136], ["N", 0.9997, 0.8321, 0.0157], ["N", 0.9989, 0.3308, 0.0129], ["Ga", 0.1689, 0.6689, 0.058], ["Ga", 0.3345, 0.0011, 0.0562], ["Ga", 0.168, 0.1668, 0.0572], ["Ga", 0.3342, 0.5001, 0.0563], ["Ga", 0.5001, 0.834, 0.0565], ["Ga", 0.5007, 0.3337, 0.0556], ["Ga", 0.6649, 0.666, 0.057], ["Ga", 0.833, 0.0004, 0.057], ["Ga", 0.6655, 0.1659, 0.0555], ["Ga", 0.8304, 0.4986, 0.0575], ["Ga", 0.0003, 0.8334, 0.0579], ["Ga", 0.9995, 0.3303, 0.0572], ["N", 0.0, 0.5, 0.0713], ["N", 0.1667, 0.8333, 0.0713], ["N", 0.0, 0.0, 0.0713], ["N", 0.1667, 0.3333, 0.0713], ["N", 0.3333, 0.6667, 0.0713], ["N", 0.3333, 0.1667, 0.0713], ["N", 0.5, 0.5, 0.0713], ["N", 0.6667, 0.8333, 0.0713], ["N", 0.5, 0.0, 0.0713], ["N", 0.6667, 0.3333, 0.0713], ["N", 0.8333, 0.6667, 0.0713], ["N", 0.8333, 0.1667, 0.0713], ["Ga", 0.0, 0.5, 0.1144], ["Ga", 0.1667, 0.8333, 0.1144], ["Ga", 0.0, 0.0, 0.1144], ["Ga", 0.1667, 0.3333, 0.1144], ["Ga", 0.3333, 0.6667, 0.1144], ["Ga", 0.3333, 0.1667, 0.1144], ["Ga", 0.5, 0.5, 0.1144], ["Ga", 0.6667, 0.8333, 0.1144], ["Ga", 0.5, 0.0, 0.1144], ["Ga", 0.6667, 0.3333, 0.1144], ["Ga", 0.8333, 0.6667, 0.1144], ["Ga", 0.8333, 0.1667, 0.1144], ["N", 0.1667, 0.6667, 0.1285], ["N", 0.3333, 1.0, 0.1285], ["N", 0.1667, 0.1667, 0.1285], ["N", 0.3333, 0.5, 0.1285], ["N", 0.5, 0.8333, 0.1285], ["N", 0.5, 0.3333, 0.1285], ["N", 0.6667, 0.6667, 0.1285], ["N", 0.8333, 1.0, 0.1285], ["N", 0.6667, 0.1667, 0.1285], ["N", 0.8333, 0.5, 0.1285], ["N", 0.0, 0.8333, 0.1285], ["N", 1.0, 0.3333, 0.1285], ["Ga", 0.1667, 0.6667, 0.1716], ["Ga", 0.3333, 1.0, 0.1716], ["Ga", 0.1667, 0.1667, 0.1716], ["Ga", 0.3333, 0.5, 0.1716], ["Ga", 0.5, 0.8333, 0.1716], ["Ga", 0.5, 0.3333, 0.1716], ["Ga", 0.6667, 0.6667, 0.1716], ["Ga", 0.8333, 1.0, 0.1716], ["Ga", 0.6667, 0.1667, 0.1716], ["Ga", 0.8333, 0.5, 0.1716], ["Ga", 0.0, 0.8333, 0.1716], ["Ga", 1.0, 0.3333, 0.1716], ["N", 0.0, 0.5, 0.1857], ["N", 0.1667, 0.8333, 0.1857], ["N", 0.0, 0.0, 0.1857], ["N", 0.1667, 0.3333, 0.1857], ["N", 0.3333, 0.6667, 0.1857], ["N", 0.3333, 0.1667, 0.1857], ["N", 0.5, 0.5, 0.1857], ["N", 0.6667, 0.8333, 0.1857], ["N", 0.5, 0.0, 0.1857], ["N", 0.6667, 0.3333, 0.1857], ["N", 0.8333, 0.6667, 0.1857], ["N", 0.8333, 0.1667, 0.1857], ["Ga", 0.0, 0.5, 0.2288], ["Ga", 0.1667, 0.8333, 0.2288], ["Ga", 0.0, 0.0, 0.2288], ["Ga", 0.1667, 0.3333, 0.2288], ["Ga", 0.3333, 0.6667, 0.2288], ["Ga", 0.3333, 0.1667, 0.2288], ["Ga", 0.5, 0.5, 0.2288], ["Ga", 0.6667, 0.8333, 0.2288], ["Ga", 0.5, 0.0, 0.2288], ["Ga", 0.6667, 0.3333, 0.2288], ["Ga", 0.8333, 0.6667, 0.2288], ["Ga", 0.8333, 0.1667, 0.2288], ["N", 0.1667, 0.6667, 0.2429], ["N", 0.3333, 1.0, 0.2429], ["N", 0.1667, 0.1667, 0.2429], ["N", 0.3333, 0.5, 0.2429], ["N", 0.5, 0.8333, 0.2429], ["N", 0.5, 0.3333, 0.2429], ["N", 0.6667, 0.6667, 0.2429], ["N", 0.8333, 1.0, 0.2429], ["N", 0.6667, 0.1667, 0.2429], ["N", 0.8333, 0.5, 0.2429], ["N", 0.0, 0.8333, 0.2429], ["N", 1.0, 0.3333, 0.2429], ["H", 0.3333, 1.0, 0.2653], ["H", 0.1667, 0.1667, 0.2653], ["H", 0.3333, 0.5, 0.2653], ["H", 0.5, 0.8333, 0.2653], ["H", 0.6667, 0.6667, 0.2653], ["H", 0.6667, 0.1667, 0.2653], ["H", 0.8333, 0.5, 0.2653], ["H", 0.0, 0.8333, 0.2653], ["H", 1.0, 0.3333, 0.2653], ["O", 0.9538, 0.9905, 0.658], ["Ho", 0.7483, 0.9844, 0.7491], ["O", 0.8967, 0.644, 0.7752], ["Al", 0.4994, 0.6408, 0.6787], ["O", 0.9438, 0.8184, 0.911], ["O", 0.0044, 0.5477, 0.9076], ["Ho", 0.8258, 0.3314, 0.6889], ["Al", 0.1598, 0.1513, 0.9448], ["O", 0.0221, 0.4343, 0.7949], ["Ho", 0.3188, 0.2886, 0.6846], ["Ho", 0.6162, 0.7108, 0.7964], ["O", 0.8452, 0.6903, 0.9624], ["Al", 0.0799, 0.9534, 0.8872], ["Al", 0.1953, 0.0749, 0.7353], ["O", 0.1623, 0.3043, 0.9589], ["O", 0.0519, 0.5902, 0.8486], ["O", 0.634, 0.9349, 0.7959], ["Al", 0.9949, 0.8309, 0.9478], ["Ho", 0.1961, 0.2848, 0.8717], ["Ho", 0.2579, 0.1469, 0.8103], ["O", 0.3706, 0.7885, 0.8284], ["O", 0.2222, 0.4873, 0.8539], ["O", 0.6982, 0.1624, 0.7201], ["Al", 0.0182, 0.2717, 0.7951], ["O", 0.0539, 0.915, 0.802], ["Ho", 0.5331, 0.1819, 0.7462], ["O", 0.3269, 0.1809, 0.9569], ["O", 0.0103, 0.4988, 0.662], ["O", 0.858, 0.715, 0.6647], ["Ho", 0.29, 0.8116, 0.9289], ["O", 0.693, 0.3682, 0.6599], ["Ho", 0.449, 0.7321, 0.8697], ["O", 0.0282, 0.9963, 0.962], ["Al", 0.6691, 0.1797, 0.8734], ["O", 0.1961, 0.3165, 0.7947], ["O", 0.9921, 0.2845, 0.7013], ["O", 0.806, 0.8444, 0.7687], ["O", 0.6428, 0.8232, 0.6577], ["O", 0.4141, 0.9916, 0.7115], ["O", 0.5501, 0.8493, 0.7272], ["O", 0.5189, 0.1914, 0.8852], ["O", 0.3726, 0.512, 0.7048], ["O", 0.0939, 0.0699, 0.851], ["O", 0.6772, 0.3369, 0.955], ["Ho", 0.2541, 0.5618, 0.809], ["Ho", 0.5135, 0.3231, 0.9268], ["Al", 0.0616, 0.279, 0.735], ["O", 0.9436, 0.1796, 0.7621], ["Ho", 0.2971, 0.4914, 0.9315], ["O", 0.6819, 0.8384, 0.9608], ["Ho", 0.8826, 0.6045, 0.8799], ["O", 0.371, 0.1707, 0.655], ["Al", 0.3868, 0.0194, 0.8747], ["O", 0.3499, 0.0087, 0.8349], ["O", 0.2195, 0.0443, 0.6984], ["O", 0.1548, 0.6887, 0.7169], ["O", 0.8221, 0.1616, 0.9569], ["O", 0.5972, 0.7735, 0.9041], ["O", 0.4597, 0.9238, 0.8917], ["O", 0.1838, 0.228, 0.7272], ["Al", 0.4832, 0.9628, 0.8134], ["Ho", 0.1818, 0.5258, 0.6912], ["O", 0.1895, 0.7123, 0.7828], ["O", 0.32, 0.1519, 0.7635], ["Ho", 0.3811, 0.4435, 0.7505], ["O", 0.1534, 0.4589, 0.7409], ["O", 0.6265, 0.0708, 0.8404], ["O", 0.9005, 0.1893, 0.8232], ["O", 0.7945, 0.895, 0.8331], ["Al", 0.7537, 0.026, 0.8251], ["O", 0.0905, 0.3677, 0.9027], ["Ho", 0.0618, 0.8019, 0.6948], ["O", 0.596, 0.5312, 0.7676], ["Ho", 0.1592, 0.7916, 0.8258], ["O", 0.3653, 0.2958, 0.8418], ["O", 0.4128, 0.6311, 0.7747], ["O", 0.1994, 0.8635, 0.6588], ["Ho", 0.5481, 0.4681, 0.8587], ["O", 0.1403, 0.8204, 0.9596], ["O", 0.4532, 0.0001, 0.7768], ["Al", 0.7351, 0.5015, 0.7621], ["O", 0.4999, 0.4954, 0.6585], ["O", 0.8047, 0.3517, 0.869], ["O", 0.7064, 0.3449, 0.7782], ["O", 0.0572, 0.8988, 0.7397], ["O", 0.8333, 0.9931, 0.7023], ["Ho", 0.6063, 0.9844, 0.6893], ["O", 0.3014, 0.6532, 0.9596], ["Al", 0.7936, 0.8417, 0.678], ["Ho", 0.6422, 0.9671, 0.9302], ["O", 0.1322, 0.1141, 0.9074], ["O", 0.4722, 0.9612, 0.9566], ["O", 0.1374, 0.2833, 0.6594], ["O", 0.8128, 0.4944, 0.7246], ["O", 0.5141, 0.6229, 0.8376], ["Ho", 0.666, 0.5052, 0.6915], ["O", 0.661, 0.6943, 0.6994], ["O", 0.7495, 0.53, 0.8379], ["O", 0.359, 0.6573, 0.6609], ["O", 0.8154, 0.1577, 0.6586], ["O", 0.4931, 0.337, 0.7171], ["Ho", 0.6828, 0.6794, 0.9317], ["O", 0.6735, 0.516, 0.9013], ["O", 0.9996, 0.8136, 0.8567], ["O", 0.4836, 0.006, 0.656], ["O", 0.7529, 0.1309, 0.8988], ["O", 0.2271, 0.9325, 0.8932], ["O", 0.5001, 0.5042, 0.9558], ["Al", 0.9502, 0.8236, 0.7706], ["Ho", 0.3628, 0.8206, 0.7467], ["Al", 0.3477, 0.0195, 0.6759], ["O", 0.2779, 0.6434, 0.9004], ["Al", 0.1185, 0.5243, 0.8807], ["O", 0.3846, 0.4026, 0.8994], ["Ho", 0.8881, 0.3203, 0.9217], ["Al", 0.9601, 0.9182, 0.8342], ["Ho", 0.0291, 0.5583, 0.7558], ["Ho", 0.8405, 0.4082, 0.8228], ["Al", 0.9553, 0.1406, 0.6759]]}, "definitions": "The barrier for holes is the channel's valence edge less the insulator's, and that for electrons is the insulator's conduction edge less the channel's. By our own rule, the glass's valence edge passes over one filled level for every 20 anions, which in oxides usually puts it 0.2 to 0.7 eV under the highest, and with nitrogen can put it further. Its conduction edge passes over up to as many empty levels that are spread over fewer than ten atoms.", "run_times": ["r²SCAN and HSE06 on the channel's crystal in our DFT code (4 atoms): 11 s on 16 vCPUs (Intel Xeon).", "melt, quench and vibrations of the glass with PET-MAD, 6 runs (105 atoms): 2,509 to 5,559 s each on 4 vCPUs (AMD EPYC).", "r²SCAN relaxation of the glass in our DFT code, 6 runs (105 atoms): 148 to 268 s each on 16 vCPUs (AMD EPYC, Intel Xeon).", "levels of the glass in our DFT code, once with HSE06 and twice with dielectric-dependent PBE0, 6 runs (105 atoms): 164 to 646 s each on 16 vCPUs (AMD EPYC, Intel Xeon).", "melt and quench of the insulator on the channel with PET-MAD, 10 runs (287 atoms): 1,121 to 1,244 s each on 16 vCPUs (AMD EPYC).", "r²SCAN relaxation of the stack in our DFT code, 10 runs (377 atoms): 334 to 867 s each on 16 vCPUs (AMD EPYC, Intel Xeon)."]}